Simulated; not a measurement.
{"formula": "C5H14AsNO4", "space_group": "P2_1", "property": "Bader charges", "method": {"name": "r²SCAN+rVV10, with Bader's analysis of the density", "program": "our DFT code", "known_error": "In our tests on over 100 crystals, our DFT code's and VASP's mean charges of an element differed by 0.01 e in the median, and by about 0.3 e at most, in perchlorates, where our DFT code's match a calculation with all the electrons."}, "notes": ["Sites are numbered by element in the order of the structure's list, and are given only where an element's atoms differ by 0.05 e or more.", "A Bader charge is not an oxidation state: in a salt it's usually smaller, and in an alloy it also counts how the atoms share the space.", "Our own script averages the atoms' charges, and gives any maximum of the density on a bond between two like atoms of a non-metal or metalloid to those atoms.", "The remaining notes are on the crystal's structure and ground state.", "In a crystal of molecules, the gap in r²SCAN+rVV10 was typically 35 to 45% narrower than by G₀W₀ in our tests."], "values": {"mean_charges_e": {"C": 0.12, "H": 0.19, "As": 2.81, "O": -1.24, "N": -1.15}, "charges_of_unlike_sites_e": {"C1": 0.02, "C2": 0.29, "C3": 0.01, "C4": 0.01, "C5": 0.28, "H1": 0.01, "H2": 0.51, "H3": 0.07, "H4": 0.52, "H5": 0.04, "H6": 0.02, "H7": 0.04, "H8": 0.03, "H9": 0.07, "H10": 0.65, "H11": 0.02, "H12": 0.65, "H13": 0.0, "H14": 0.04}, "mean_basin_volumes_Å3": {"C": 8.2, "H": 5.3, "As": 8.1, "O": 17.8, "N": 11.0}}, "structure": {"cell": {"a": 8.544, "b": 6.084, "c": 8.777, "beta": 114.24}, "sites": [["C", "2a", 0.1389, 0, 0.471], ["C", "2a", 0.1586, 0.2001, 0.3768], ["C", "2a", 0.2769, 0.7684, 0.3223], ["C", "2a", 0.2759, 0.8272, 0.491], ["C", "2a", 0.2935, 0.9727, 0.2306], ["H", "2a", 0.0108, 0.9296, 0.4025], ["H", "2a", 0.0358, 0.0484, 0.1448], ["H", "2a", 0.0556, 0.3185, 0.3527], ["H", "2a", 0.157, 0.2593, 0.1363], ["H", "2a", 0.1469, 0.0533, 0.5928], ["H", "2a", 0.1574, 0.684, 0.244], ["H", "2a", 0.2819, 0.2815, 0.4453], ["H", "2a", 0.2546, 0.6809, 0.5521], ["H", "2a", 0.2827, 0.9359, 0.1052], ["H", "2a", 0.3546, 0.8436, 0.8688], ["H", "2a", 0.3823, 0.6569, 0.3364], ["H", "2a", 0.4089, 0.2202, 0.8228], ["H", "2a", 0.4017, 0.8924, 0.5747], ["H", "2a", 0.4153, 0.0574, 0.2986], ["As", "2a", 0.3087, 0.4933, 0.9366], ["O", "2a", 0.14, 0.3951, 0.9613], ["O", "2a", 0.2502, 0.7537, 0.8561], ["O", "2a", 0.3417, 0.3596, 0.7781], ["O", "2a", 0.4913, 0.4965, 0.1097], ["N", "2a", 0.1528, 0.1292, 0.2123]], "relaxed_in": "r²SCAN+rVV10", "starting_structure": "a measured one from the Crystallography Open Database"}, "ground_state": {"method": "r²SCAN+rVV10", "program": "our DFT code", "energy_above_hull_meV_per_atom": 100, "magnetic_order": "none"}, "notes_on_the_results": {"notes": ["The remaining notes are on the crystal's structure and ground state.", "Its volume ends 8% smaller than in the measured structure from which it began. The calculation leaves out thermal and zero-point expansion."]}, "run_times": {"this_property": ["Our DFT code, r²SCAN+rVV10 single point with Bader charges (50 atoms, 90 k-points): 28 s on 16 vCPUs (AMD EPYC)."]}}